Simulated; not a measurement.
{"formula": "Y2AuZn16", "space_group": "R3m", "property": "plasma frequency and Fermi velocity", "method": {"name": "r²SCAN", "program": "The DFT code and BoltzTraP2 26.3.1", "known_error": "In our tests on 28 metals, its plasma frequencies missed the measured ones by 13% in the median and were mostly too high, most of all in the magnets Fe and FeSn, at 1.7 and 2.6 times the measured."}, "notes": ["BoltzTraP2 interpolated the bands from 552 irreducible k-points. The sums over the Fermi surface are at 300 K, without spin–orbit coupling. The plasma frequency is Drude's, unscreened. All electrons are taken to have one mean free path λ, which isn't calculated. Correlations that make electrons heavier are left out."], "values": {"plasma_frequency_eV": 3.82, "rms_fermi_velocity_1e5_m_per_s": 5.85, "resistivity_times_mean_free_path_1e-16_ohm_m2": 21.4, "lowest_plasma_frequency_eV": 3.69, "highest_plasma_frequency_eV": 3.89, "resistivity_times_mean_free_path_along_best_axis_1e-16_ohm_m2": 20.1, "resistivity_times_mean_free_path_along_worst_axis_1e-16_ohm_m2": 24.7}, "structure": {"cell": {"a": 8.884, "c": 13.017}, "sites": [["Y", "3a", 0, 0, 0], ["Y", "3a", 0, 0, 0.325], ["Au", "3a", 0, 0, 0.5609], ["Zn", "3a", 0, 0, 0.7657], ["Zn", "9b", 0.1619, 0.8381, 0.1499], ["Zn", "9b", 0.1683, 0.8317, 0.4961], ["Zn", "9b", 0.171, 0.829, 0.8427], ["Zn", "18c", 0.0378, 0.3708, 0.3292]], "relaxed_in": "r²SCAN", "starting_structure": "a calculated one from the Alexandria database"}, "ground_state": {"method": "r²SCAN", "program": "dft", "energy_above_hull_meV_per_atom": 0, "magnetic_order": "none"}, "notes_on_the_results": {"notes": ["The plasma frequency is 3.89 eV in the ab plane and 3.69 along c, with a root mean square of 3.82. On their own k-mesh, these sums have 0.25 states per eV and atom at the Fermi level.", "The resistivity times λ is 20.1 × 10⁻¹⁶ Ω m² in the ab plane and 24.7 along c, with a harmonic mean of 21.4."]}, "run_times": {"this_property": ["r²SCAN single point with band energies, 7 runs (19 atoms, 175 k-points): from 19 s (bands at 44 k-points) to 1.9 min (bands at 552 k-points) on 16 vCPUs (AMD EPYC), summing to 7.7 min.", "BoltzTraP2, band interpolation and Boltzmann transport, 4 runs (19 atoms, 6 bands): from 3 s (44 irreducible k-points) to 9 s (552 irreducible k-points) on 4 vCPUs (AMD EPYC), summing to 21 s.", "Together these used 2.1 vCPU-hours."]}}